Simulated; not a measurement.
{"formula": "Sc2RhPt9", "space_group": "P4/mmm", "property": "Bader charges", "method": {"name": "r²SCAN, with Bader's analysis of the density", "program": "our DFT code", "known_error": "In our tests on over 100 crystals, our DFT code's and VASP's mean charges of an element differed by 0.01 e in the median, and by about 0.3 e at most, in perchlorates, where our DFT code's match a calculation with all the electrons."}, "notes": ["Sites are numbered by element in the order of the structure's list, and are given only where an element's atoms differ by 0.05 e or more.", "A Bader charge is not an oxidation state: in a salt it's usually smaller, and in an alloy it also counts how the atoms share the space.", "Our own script averages the atoms' charges, and gives any maximum of the density on a bond between two like atoms of a non-metal or metalloid to those atoms.", "Electrons between the atoms, as in an electride, count as an atom's unless the density has a maximum there.", "The values leave out spin–orbit coupling.", "The remaining notes are on the crystal's structure and ground state.", "The magnetic orders were compared without spin–orbit coupling, which is strong on Rh, and can change which is lowest.", "r²SCAN can give a metal moments that are too large, or that the real one lacks, and can choose the wrong order."], "structure": {"cell": {"a": 3.953, "c": 11.93}, "sites": [["Sc", "2g", 0, 0, 0.3327], ["Rh", "1a", 0, 0, 0], ["Pt", "1c", 0.5, 0.5, 0], ["Pt", "2e", 0, 0.5, 0.5], ["Pt", "2h", 0.5, 0.5, 0.3322], ["Pt", "4i", 0, 0.5, 0.1641]], "relaxed_in": "r²SCAN", "starting_structure": "a calculated one from the Alexandria database"}, "values": {"mean_charges_e": {"Sc": 1.72, "Rh": 0.31, "Pt": -0.42}, "charges_of_unlike_sites_e": {"Pt1": -0.15, "Pt2": -0.56, "Pt3": -0.55, "Pt4": -0.35}, "mean_basin_volumes_Å3": {"Sc": 9.0, "Rh": 13.7, "Pt": 17.2}}, "ground_state": {"method": "r²SCAN", "program": "our DFT code", "energy_above_hull_meV_per_atom": 28, "magnetic_order": "ferromagnetic"}, "run_times": {"this_property": ["Our DFT code, r²SCAN single point with Bader charges (12 atoms, 648 k-points, spin-polarised): 25 s on 16 vCPUs (AMD EPYC)."]}}